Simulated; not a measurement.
{"formula": "Cr7(PO4)6", "space_group": "P-1", "property": "orbital make-up of the electronic states", "method": {"name": "r²SCAN+U (U = 1 eV on Cr), with Löwdin's projections of the states", "program": "our DFT code", "known_error": "In our tests on eleven compounds of Cr to Ni, VASP's U, which acts on other orbitals than our DFT code's, gave the d states 1 to 9 points more of the valence edge, in one made the lowest empty state another band's, and moved the d states' centre up by up to 0.4 eV and the anion's p down by up to 0.6 in the five where those were compared, while another choice of orbitals often changes a share by 10 to 60% of itself."}, "notes": ["Our DFT code projects the states on free atoms' orbitals, made orthogonal by Löwdin's method, and our own script averages over energy, so counts and shares are approximate.", "A shell's centre is the mean energy of the middle 80% of its filled states, over all its element's atoms, and its marks are the means around their 10% and 90% points. Its count includes its share of the bonds, so a formally empty shell has one too.", "What a shell has below the lowest energy that is counted, as in the 2s bands of N, O and F, is left out, so its count can be short.", "Energies are from the valence-band top, and states are counted down to −12 eV. A shell may have gaps between its marks, so its centre is a mean and needn't be a level. Weight in a distant band can pull a mark far out, and the centre too.", "The U lowers the filled states of the shell that it acts on and raises the empty ones, so these figures depend on its size.", "The shares of the highest filled and the lowest empty state are means over any states that are degenerate with them. Those within 0.3 eV can differ, since a flatter band nearby can outweigh that state.", "The rest of the states lies in shells that aren't named, such as most elements' outer s, or in no orbital, as between the atoms. Most metals' empty p shells aren't projected on, so their neighbours' counts and shares take in part of that weight.", "The remaining notes are on the crystal's structure and ground state.", "In our tests on oxides, the gap in r²SCAN with a U missed measured ones by 0.5 eV on average, and was about as often too wide as too narrow.", "r²SCAN+U can choose the wrong magnetic order, or give one to a crystal that really has none."], "caution": "The crystal's structure or ground state is in some doubt; see the notes after the results.", "structure": {"cell": {"a": 6.26, "b": 8.012, "c": 9.352, "alpha": 107.48, "beta": 107.96, "gamma": 100.75}, "sites": [["Cr", "1a", 0, 0, 0], ["Cr", "2i", 0.0472, 0.7094, 0.5259], ["Cr", "2i", 0.3024, 0.8322, 0.3209], ["Cr", "2i", 0.3781, 0.462, 0.1071], ["P", "2i", 0.0985, 0.5995, 0.8355], ["P", "2i", 0.2214, 0.1467, 0.7585], ["P", "2i", 0.3947, 0.243, 0.3627], ["O", "2i", 0.0052, 0.1788, 0.6427], ["O", "2i", 0.0785, 0.5487, 0.6561], ["O", "2i", 0.1151, 0.5275, 0.1596], ["O", "2i", 0.1272, 0.7975, 0.9168], ["O", "2i", 0.2039, 0.9466, 0.7014], ["O", "2i", 0.2198, 0.2126, 0.9312], ["O", "2i", 0.2515, 0.3008, 0.462], ["O", "2i", 0.2752, 0.0399, 0.241], ["O", "2i", 0.3193, 0.5474, 0.9215], ["O", "2i", 0.3609, 0.7341, 0.5084], ["O", "2i", 0.4371, 0.3613, 0.2692], ["O", "2i", 0.451, 0.2596, 0.7563]], "relaxed_in": "r²SCAN+U (U = 1 eV on Cr)", "starting_structure": "a calculated one from the Materials Project"}, "values": {"filled_shells": {"Cr 3d": {"electrons_per_atom": 4.2, "centre_eV": -3.62, "lower_mark_eV": -7.8, "upper_mark_eV": -1.2}, "P 3p": {"electrons_per_atom": 1.0, "centre_eV": -8.23, "lower_mark_eV": -9.5, "upper_mark_eV": -4.9}, "O 2p": {"electrons_per_atom": 5.0, "centre_eV": -6.04, "lower_mark_eV": -9.5, "upper_mark_eV": -3.4}}, "shares_within_0.3_eV_of_the_valence_band_top_percent": {"Cr 3d": 81, "O 2p": 13, "P 3p": 1, "the rest": 6}, "shares_within_0.3_eV_of_the_conduction_band_bottom_percent": {"Cr 3d": 72, "O 2p": 14, "P 3p": 2, "the rest": 12}, "shares_of_the_highest_filled_state_percent": {"Cr 3d": 80, "O 2p": 13, "P 3p": 1, "the rest": 6}, "shares_of_the_lowest_empty_state_percent": {"Cr 3d": 74, "O 2p": 11, "P 3p": 2, "the rest": 13}}, "ground_state": {"method": "r²SCAN+U", "program": "our DFT code", "energy_above_hull_meV_per_atom": 9, "magnetic_order": "antiferromagnetic"}, "notes_on_the_results": {"notes": ["The remaining notes are on the crystal's structure and ground state.", "The electrons with a U may settle in several states, and this is the lowest that a search found in this cell."]}, "run_times": {"this_property": ["Our DFT code, r²SCAN+U single point with density of states (74 atoms, 60 k-points, 216-point k-mesh for the density of states, spin-polarised): 20 min on 16 vCPUs (AMD EPYC)."]}}